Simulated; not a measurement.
{"formula": "Zr3SiC", "space_group": "Cmcm", "property": "surface energy and work function", "of": {"face": "(0 1 0)", "terminations": ["2 Zr, with Zr at 0.82 Å beneath it as cut", "2 Si, with 2 Zr at 1.33 Å beneath it as cut"]}, "method": {"name": "r²SCAN on a slab", "program": "dft", "known_error": "In our r²SCAN tests, work functions were 0.2 eV too low on average and up to 0.7 (37 faces of 16 crystals), and five elements' mean surface energies within 21% of measurement; compounds' are untested."}, "notes": ["The surface stress is rough: in our test on one face of a metal, it went from 0.8 to 1.9 N/m with the mesh and the thickness.", "The cut breaks 26.0 Zr–Si (2.76 to 2.97 Å) and 13.0 Zr–Zr (3.31 Å) bonds per nm², for the two new faces together.", "The slab's two sides differ, so its energy and stress are their means, and any pair of numbers is in the order of the terminations.", "The slab is bare and stoichiometric. A learned potential (PET-OMat) chose its cut and starting positions, from which r²SCAN relaxed it, with its middle held. A reconstruction may have been missed, and no other thickness was tried."], "structure": {"cell": {"a": 3.491, "b": 11.212, "c": 8.821}, "sites": [["Zr", "4c", 0, 0.0583, 0.25], ["Zr", "8f", 0, 0.3689, 0.0512], ["Si", "4c", 0, 0.7489, 0.25], ["C", "4a", 0, 0, 0]], "relaxed_in": "r²SCAN", "starting_structure": "a calculated one from the Alexandria database", "slab": {"atoms": 30, "thickness_A": 16.8, "surface_cell": {"a": 3.49, "b": 8.82, "gamma": 90.0}}}, "values": {"mean_surface_energy_J_per_m2": 2.25, "work_function_eV": [3.61, 4.84], "mean_tensile_surface_stress_averaged_over_directions_N_per_m": 0.4, "outer_atoms_move_out_from_slab_middle_A": [{"Zr": -0.11}, {"Si": {"least": -0.39, "greatest": -0.25}}]}, "ground_state": {"method": "r²SCAN", "program": "dft", "energy_above_hull_meV_per_atom": 29, "magnetic_order": "none"}, "notes_on_the_results": {"notes": ["Another cut of this face gives 1.97 J/m²."]}, "run_times": {"this_property": ["The learned potential PET-OMat, first guess at the structure, which DFT may not use (10 atoms): 9 s on 4 vCPUs (AMD EPYC).", "The learned potential PET-OMat, screening and relaxations of candidate slabs, 4 runs (at most 112 atoms): from 38 s (1 face) to 3.8 min (13 faces) on 16 vCPUs, summing to 6.2 min.", "r²SCAN relaxation in a fixed cell, 3 runs (cell with vacuum): from 39 s (30 atoms, 33 k-points, 6 steps) to 67 s (60 atoms, 30 k-points, 5 steps) on 16 vCPUs (AMD EPYC), summing to 2.5 min.", "r²SCAN relaxation in a fixed cell (20 atoms, 121 k-points, cell with vacuum, 6 steps): 5 s on one H100 GPU.", "r²SCAN single point, 6 runs: from 23 s (10 atoms, 2,048 k-points) to 58 s (60 atoms, 56 k-points, cell with vacuum) on 16 vCPUs (AMD EPYC), summing to 4.2 min.", "r²SCAN single point, 2 runs: 71 s (10 atoms, 1,216 k-points) and 3.2 min (20 atoms, 672 k-points) on 4 vCPUs (Intel Xeon).", "Together these used 3.7 vCPU-hours and 5 s of an H100.", "These runs were for 4 cuts of its faces together."]}}